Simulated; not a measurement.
{"material": "amorphous Ta₅₃Nb₄₇ oxide", "family": "amorphous high-κ oxides", "design": {"base": "Ta", "second": "Nb", "second_percent": 47, "third": null, "third_percent": 0, "fourth": null, "fourth_percent": 0, "nitrogen": 0}, "nominal_atomic_percent": {"Nb": 13.43, "O": 71.43, "Ta": 15.14}, "method": "One cell of this glass, which learned potentials quenched from the melt and DFT then relaxed. One cell's values scatter about the glass's. Springs kept the hot anions from pairing. So fast a quench leaves more disorder than a real glass has, and the composition may really crystallise or unmix. VASP then calculated the cells in r²SCAN+rVV10 at one k-point, without spin. A learned potential proposes how the ions follow a strain or a field, and directions in which it slides are pinned. That can leave one cell's modulus a fifth too high. The moduli are Voigt's averages, an upper bound. Neighbours are counted within 1.32 times the cation's usual distance to its three nearest anions, and their means are over the cations. The mean bond length averages each kind of bond's median. The formation energy is from the elements' crystals and molecules, with no correction. The electrons' responses are plain r²SCAN's. The spectrum is of independent electrons on a finer mesh, with the empty bands raised by HSE06's shift. Tauc's line is fitted where α is 30,000 to 200,000 per cm, and no gap is given where it ends well below the cells' lowest transitions. The index is at 633 nm, from ε∞ in a finite field, with that spectrum's dispersion.", "check_against_measurements": {"summary": "Against measurements on dense films and bulk glasses of oxides and oxynitrides, this method's mean error, and its root-mean-square error in a change, were: density 1% low and 5% (45 cases); Young's modulus 18% low and 21% (29 cases); index 1% high and 3% (34 cases); dielectric constant κ 3% low and 37% (76 cases); Tauc gap 13% low and 23% (31 cases, and 1 with no value). Over amorphous materials of all sorts, they were 1% high and 2% for 50 bond lengths, and 1% high and 13% for 53 coordination numbers. No formation energy or thermal conductivity was compared.", "properties": {"density": {"bar": "met", "least_change_taken_as_resolved": "12%"}, "Young's modulus": {"bar": "missed, with an error in a change of 21% (23% among films), against a bar of 11% and 64% for predicting no change", "least_change_taken_as_resolved": "26%"}, "refractive index": {"bar": "missed, with an error in a change of 4.1% among films, against a bar of 3.5% and 19% for predicting no change", "least_change_taken_as_resolved": "7%"}, "dielectric constant κ": {"bar": "missed, with an error in a change of 37% (45% among films), against a bar of 15% and 90% for predicting no change", "least_change_taken_as_resolved": "57%"}, "Tauc gap": {"bar": "missed, with an error in a change of 23%, against a bar of 9% and 39% for predicting no change", "least_change_taken_as_resolved": "26%"}, "mean bond length": {"bar": "missed, with an error in a change of 2.7% among films, against a bar of 2% and 22% for predicting no change", "least_change_taken_as_resolved": "4%"}, "mean coordination number": {"bar": "missed, with an error in a change of 13% (15% among films), against a bar of 10% and 69% for predicting no change", "least_change_taken_as_resolved": "17%"}}}, "atoms_in_the_cell": {"Nb": 13, "O": 70, "Ta": 15}, "density_g_per_cm3": 5.348, "youngs_modulus_gpa": 67.593, "mean_coordination": 5.714, "mean_bond_length_angstrom": 1.959, "formation_energy_ev_per_atom": -2.925, "static_dielectric_constant": 17.586, "refractive_index": 2.032, "tauc_gap_ev": 4.369, "bulk_modulus_gpa": 55.918, "shear_modulus_gpa": 26.027, "electronic_dielectric_constant": 3.941, "hse06_gap_between_levels_at_gamma_ev": 4.249, "failures": [], "structure_from_the_learned_potential": {"cubic_cell_side_angstrom": 11.68, "positions_angstrom": {"Nb": [[11.146, 8.304, 10.306], [0.155, 10.804, 8.568], [8.932, 2.103, 11.457], [0.535, 8.082, 2.108], [9.459, 4.828, 4.842], [1.295, 9.099, 5.579], [10.623, 10.791, 0.68], [4.322, 3.167, 3.538], [2.561, 11.61, 3.197], [4.739, 2.196, 0.059], [5.864, 4.535, 5.747], [10.948, 0.327, 4.022], [2.483, 7.251, 10.457]], "O": [[10.092, 3.616, 6.145], [3.606, 10.851, 10.346], [1.974, 4.26, 7.358], [1.465, 9.061, 10.086], [0.912, 11.111, 0.174], [5.24, 2.925, 1.958], [6.247, 3.75, 7.604], [5.403, 0.459, 0.313], [10.814, 10.336, 10.219], [1.611, 6.086, 2.329], [0.051, 9.905, 2.178], [10.765, 6.853, 2.146], [2.551, 8.055, 6.468], [1.946, 5.929, 5.389], [6.042, 8.417, 8.269], [3.19, 10.727, 1.639], [11.331, 10.468, 4.743], [7.102, 6.158, 9.489], [2.521, 10.479, 4.612], [5.257, 2.763, 5.174], [0.566, 6.822, 10.811], [7.629, 4.281, 5.136], [2.291, 3.317, 4.9], [3.78, 1.234, 3.549], [1.086, 10.378, 6.97], [11.679, 5.978, 7.794], [9.688, 6.453, 5.532], [10.346, 0.921, 11.462], [10.673, 8.765, 0.388], [7.73, 1.276, 0.837], [6.184, 10.004, 10.378], [1.371, 3.96, 10.574], [8.24, 3.464, 9.985], [1.918, 8.352, 0.797], [9.094, 5.831, 11.675], [4.162, 10.487, 8.024], [9.813, 7.195, 9.557], [9.44, 3.385, 0.945], [8.375, 1.98, 7.654], [9.503, 1.025, 5.175], [0.139, 2.764, 7.92], [3.895, 8.531, 11.026], [10.587, 0.29, 7.87], [8.651, 8.263, 7.299], [4.323, 5.505, 6.83], [7.721, 0.837, 10.008], [8.629, 10.501, 0.326], [1.569, 0.195, 9.066], [1.272, 8.252, 3.775], [3.032, 2.925, 0.534], [2.667, 3.946, 2.635], [5.857, 2.968, 10.514], [8.989, 4.994, 2.976], [2.139, 5.869, 9.056], [8.915, 5.755, 7.848], [10.101, 0.09, 2.346], [0.954, 0.865, 3.148], [3.585, 7.649, 8.78], [6.599, 6.374, 6.226], [11.382, 4.565, 4.021], [0.213, 1.534, 5.66], [11.21, 8.807, 8.341], [2.905, 1.444, 7.159], [11.467, 8.094, 5.988], [3.628, 1.701, 10.184], [10.564, 4.497, 9.671], [4.859, 4.946, 4.144], [0.107, 4.396, 1.15], [5.439, 1.183, 8.418], [3.029, 5.858, 11.651]], "Ta": [[10.074, 5.191, 1.468], [8.815, 5.358, 9.809], [3.547, 0.521, 8.767], [7.281, 7.077, 7.76], [1.607, 2.561, 6.486], [6.794, 2.415, 8.745], [2.438, 10.104, 11.657], [0.599, 4.433, 8.937], [1.97, 4.477, 0.716], [7.102, 11.348, 11.32], [2.736, 6.237, 7.188], [1.492, 4.986, 3.879], [10.04, 1.827, 6.793], [4.707, 9.23, 9.309], [10.36, 7.28, 7.334]]}}, "structure_relaxed_by_dft": {"cubic_cell_side_angstrom": 11.611, "positions_angstrom": {"Nb": [[11.147, 8.268, 10.29], [0.146, 10.78, 8.532], [8.909, 2.135, 11.478], [0.655, 8.019, 2.03], [9.287, 4.817, 4.829], [1.244, 9.065, 5.536], [10.758, 10.843, 0.657], [4.228, 3.017, 3.482], [2.241, 11.447, 3.011], [4.693, 2.088, 0.065], [5.734, 4.475, 5.699], [10.765, 0.297, 4.047], [2.56, 7.184, 10.448]], "O": [[10.166, 3.58, 5.956], [3.61, 10.767, 10.195], [1.942, 4.197, 7.317], [1.477, 8.998, 10.021], [1.008, 11.221, 11.6], [5.237, 2.786, 1.97], [6.127, 3.749, 7.621], [5.431, 0.393, 0.251], [10.755, 10.266, 10.182], [1.626, 6.146, 2.255], [0.635, 10.057, 2.119], [10.739, 6.892, 2.11], [2.495, 8.009, 6.418], [1.797, 5.881, 5.369], [5.963, 8.311, 8.092], [3.263, 10.777, 1.529], [11.184, 10.342, 4.697], [7.061, 6.145, 9.506], [2.397, 10.399, 4.478], [5.097, 2.679, 5.159], [0.615, 6.786, 10.869], [7.533, 4.128, 5.156], [2.033, 3.311, 4.813], [3.412, 1.254, 3.396], [1.028, 10.341, 6.913], [0.038, 5.954, 7.77], [9.559, 6.421, 5.565], [10.374, 0.996, 11.405], [10.873, 8.825, 0.529], [7.742, 1.2, 0.87], [6.231, 9.954, 10.175], [1.398, 3.861, 10.505], [8.177, 3.487, 10.058], [2.113, 8.274, 0.751], [9.115, 5.782, 0.115], [4.137, 10.438, 7.877], [9.794, 7.155, 9.592], [9.408, 3.341, 1.123], [8.351, 2.135, 7.662], [9.34, 1.005, 5.186], [0.082, 2.721, 7.863], [3.978, 8.49, 10.915], [10.449, 0.285, 7.861], [8.589, 8.213, 7.354], [4.236, 5.493, 6.76], [7.772, 0.873, 9.946], [8.719, 10.432, 0.225], [1.562, 0.266, 8.929], [1.156, 8.158, 3.775], [2.974, 2.781, 0.622], [2.676, 4.027, 2.631], [5.8, 2.959, 10.503], [8.771, 5.119, 3.001], [2.115, 5.804, 9.054], [8.886, 5.695, 7.877], [10.039, 11.508, 2.315], [0.731, 0.971, 3.13], [3.527, 7.601, 8.712], [6.58, 6.249, 6.179], [11.16, 4.674, 3.748], [0.167, 1.376, 5.679], [11.174, 8.747, 8.346], [2.944, 1.474, 7.034], [11.35, 8.053, 5.977], [3.594, 1.672, 10.114], [10.509, 4.461, 9.662], [4.788, 4.869, 4.12], [0.164, 4.338, 1.191], [5.451, 1.167, 8.4], [3.123, 5.743, 11.559]], "Ta": [[10.065, 5.161, 1.635], [8.781, 5.362, 9.874], [3.562, 0.535, 8.637], [7.234, 6.967, 7.729], [1.533, 2.506, 6.428], [6.751, 2.462, 8.769], [2.483, 10.065, 11.56], [0.594, 4.38, 8.895], [1.993, 4.391, 0.688], [7.173, 11.246, 11.202], [2.645, 6.209, 7.172], [1.399, 5.001, 3.815], [9.965, 1.84, 6.769], [4.715, 9.191, 9.18], [10.284, 7.238, 7.331]]}}, "run_times": ["melt and quench on the learned potential PET-MAD-S 1.6, 6 runs (98 atoms): 6,275 to 8,030 s each on 4 vCPUs (AMD EPYC).", "r²SCAN+rVV10 relaxation in VASP, 6 runs (98 atoms): 383 to 1,455 s each on 16 vCPUs (AMD EPYC, Intel Xeon).", "r²SCAN response to a field in VASP, 4 runs (98 atoms): 1,919 to 2,686 s each on 16 vCPUs (AMD EPYC, Intel Xeon).", "r²SCAN+rVV10 force constants in VASP, 4 runs (98 atoms): 536 to 1,220 s each on 16 vCPUs (AMD EPYC, Intel Xeon).", "r²SCAN+rVV10 elastic constants in VASP, 6 runs (98 atoms): 798 to 1,574 s each on 16 vCPUs (AMD EPYC, Intel Xeon).", "HSE06 levels in VASP, 4 runs (98 atoms): 212 to 529 s each on 16 vCPUs (AMD EPYC, Intel Xeon).", "r²SCAN optical spectrum in VASP, 4 runs (98 atoms): 709 to 977 s each on 16 vCPUs (AMD EPYC).", "r²SCAN response to a field in VASP (again, by damped steps, as the Born charges had missed their sum rule) (98 atoms): 2,412 s on 16 vCPUs (Intel Xeon)."]}